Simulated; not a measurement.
{"formula": "La2FeRu2", "space_group": "Immm", "property": "plasma frequency and Fermi velocity", "method": {"name": "r²SCAN", "program": "The DFT code and BoltzTraP2 26.3.1", "known_error": "In our tests on 28 metals, its plasma frequencies missed the measured ones by 13% in the median and were mostly too high, most of all in the magnets Fe and FeSn, at 1.7 and 2.6 times the measured."}, "notes": ["BoltzTraP2 interpolated the bands from 753 irreducible k-points. The sums over the Fermi surface are at 300 K, without spin–orbit coupling, averaged over magnetic domains. The plasma frequency is Drude's, unscreened. All electrons are taken to have one mean free path λ, which isn't calculated. Correlations that make electrons heavier are left out.", "These are the figures of the magnetic order that is given, and can change much with that order.", "The remaining notes are on the crystal's structure and ground state.", "r²SCAN puts the magnetic metals Cr, Fe and Co too low in energy beside many of their compounds, so one that has been made can seem unstable, most of all where that element is among its competing phases.", "r²SCAN can give a metal moments that are too large, or that the real one lacks, and can choose the wrong order."], "caution": "The crystal's structure or ground state is in some doubt; see the notes after the results.", "structure": {"cell": {"a": 4.029, "b": 6.022, "c": 8.727}, "sites": [["La", "4i", 0, 0, 0.2973], ["Fe", "2b", 0, 0.5, 0.5], ["Ru", "4g", 0, 0.2502, 0]], "relaxed_in": "r²SCAN", "starting_structure": "a calculated one from the Alexandria database"}, "values": {"plasma_frequency_eV": 3.06, "rms_fermi_velocity_1e5_m_per_s": 4.04, "resistivity_times_mean_free_path_1e-16_ohm_m2": 22.6, "lowest_plasma_frequency_eV": 2.87, "highest_plasma_frequency_eV": 3.23, "resistivity_times_mean_free_path_along_best_axis_1e-16_ohm_m2": 21.3, "resistivity_times_mean_free_path_along_worst_axis_1e-16_ohm_m2": 23.4}, "ground_state": {"method": "r²SCAN", "program": "dft", "energy_above_hull_meV_per_atom": 61, "magnetic_order": "antiferromagnetic"}, "notes_on_the_results": {"notes": ["The plasma frequency is 3.23 eV along b, 3.07 along c and 2.87 along a, with a root mean square of 3.06. On their own k-mesh, these sums have 0.46 states per eV and atom at the Fermi level.", "The resistivity times λ is 21.3 × 10⁻¹⁶ Ω m² along b, 23.2 along a and 23.4 along c, with a harmonic mean of 22.6.", "The remaining notes are on the crystal's structure and ground state.", "A non-collinear magnetic order, of which none was calculated, is likely to be lower.", "In its magnetic order, a distortion strains the crystal by up to 1.3% and shifts atoms by up to 0.04 Å, which is averaged out in the structure that is given."]}, "run_times": {"this_property": ["r²SCAN single point with band energies, 6 runs (10 atoms, 384 k-points, spin-polarised): from 42 s (bands at 114 k-points) to 76 s (bands at 376 k-points) on 16 vCPUs (AMD EPYC), summing to 5.9 min.", "BoltzTraP2, band interpolation and Boltzmann transport, 3 runs (10 atoms, 16 bands): from 6 s (114 irreducible k-points) to 9 s (753 irreducible k-points) on 4 vCPUs (AMD EPYC), summing to 21 s.", "Together these used 96 vCPU-minutes."]}}